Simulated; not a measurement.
{"fragment": "O2", "formula": "O2", "face": "θ-CuAl₂(001)", "about": "Part of a network of reactions for the thermal atomic layer deposition of CuAl2 on itself. The slab was cut from the crystal at rev-vdW-DF2's lattice (a = 6.044, c = 4.870 Å), and is 7.1 Å thick, with its lowest 55% of atoms held and Al outermost. In rev-vdW-DF2 it had the lowest surface energy of 29 endings of 9 low-index faces that aren't polar, each in its smallest cell, at chemical potentials midway between those of the film's equilibria with its two neighbouring solids. In rev-vdW-DF2's tests of this slab with Cl, CO and an adatom, a finer k-mesh than the energies' moved an energy of adsorption by up to 0.07 eV (5.8%), a wider cell (where the site was the same) by 0.02 eV (1.8%), and more held layers by 0.10 eV (8.0%), where the percentages are of those energies' mean size. The film is taken to be this form of the crystal, though it may grow in another, or be amorphous.", "method": "Plane-wave PAW DFT. rev-vdW-DF2 made the structures and vibrations, from starts that learned potentials proposed, and r²SCAN+rVV10, optB88-vdW and RPBE are single points on those structures. optB88-vdW is close kin to rev-vdW-DF2, so their agreement shows little, and RPBE has no dispersion, so it binds large fragments too weakly. A star marks what is adsorbed. Each fragment is alone in its cell on a clean face, where a film that grows is crowded and rough. Energies are electronic, with no zero-point energy unless they say so. The slab is Al64Cu24, with its lowest 48 atoms held, in a cell of 1.46 nm² by 22.5 Å, with a dipole correction. Its k-mesh is 3×3 for structures and 3×3 for energies, which are extrapolated from a Gaussian smearing of 0.2 eV. Each energy had a search for lower electronic states. rev-vdW-DF2's also tested for a magnet, and the other methods have spin only where it found one. Free molecules and solids were relaxed in rev-vdW-DF2 too, in cells and meshes of their own, and each method has one cutoff for them and the slab. Atoms count as bonded within 1.22 times the sum of their covalent radii plus 0.1 Å, and hollows of different stacking aren't told apart. Wavenumbers are with the slab held still, so by the reduced mass the stretch of a bond to one of its atoms is too low, by up to about half where that atom is much the lighter.", "search": "The learned potential PET-MAD relaxed 40 starts, which were made by bringing the free molecule down onto the face, so a form that lies behind a barrier isn't among them. Another learned potential relaxed 48 more starts. DFT relaxed 4 of the proposed structures.", "known_errors": ["Against 9 binding energies of H, O and small molecules on Ru, Rh and Ir, derived from measurements, the mean absolute error was 0.33 eV (29% of the mean size) in rev-vdW-DF2, 0.49 (43%) in r²SCAN+rVV10, 0.33 (29%) in optB88-vdW and 0.29 (25%) in RPBE. In rev-vdW-DF2, all of them were too strong. RPBE's error is mostly that of NH₃ and two alkanes, which it binds too weakly or not at all. In rev-vdW-DF2, 7 differences between them of over 0.2 eV (0.61 on average) were 25% off, and 100% had the right sign. So rev-vdW-DF2 missed our pass mark (0.2 eV and 25%, with differences under 50% off and 85% right in sign). Trends between faces are barely tested. No measured case had a halogen, a precursor or a large ligand, or was on Mo or a compound.", "A random 75 early fragments were searched again, about three times as hard and from another seed. In rev-vdW-DF2 that found a state over 0.1 eV lower (3% of a mean formation energy) in 6 of them, by at most 0.8 eV. The larger ones among them had had about 50 to 65 starts on PET-MAD, where later ones have 112."], "first_starts_that_became_something_else_on_PET-MAD": {"2 O*": 40}, "outcome": "No minimum was found in which it stays whole. In rev-vdW-DF2 the lowest of its starts relaxed to 2 O*.", "run_times": ["a search for a fragment's poses with the learned potential PET-MAD (90 atoms): 196 s on 16 vCPUs (AMD EPYC).", "relaxations with a learned potential, and not DFT (90 atoms): 7 s on one shared H100.", "rev-vdW-DF2 relaxation of a slab, 5 runs (88 to 90 atoms): 45 to 358 s each on 16 vCPUs (AMD EPYC).", "rev-vdW-DF2 single point on a slab, with a search for lower electronic states, 2 runs (88 atoms): 23 to 221 s each on 16 vCPUs (AMD EPYC).", "r²SCAN+rVV10 single point on a slab, with a search for lower electronic states (88 atoms): 96 s on 16 vCPUs (AMD EPYC).", "optB88-vdW single point on a slab, with a search for lower electronic states (88 atoms): 29 s on 16 vCPUs (AMD EPYC).", "RPBE single point on a slab, with a search for lower electronic states (88 atoms): 28 s on 16 vCPUs (AMD EPYC)."]}